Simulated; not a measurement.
{"formula": "Na5P3O10", "space_group": "C2/c", "property": "orbital make-up of the electronic states", "method": {"name": "r²SCAN, with Löwdin's projections of the states", "program": "our DFT code", "known_error": "In our tests on 61 crystals, our DFT code and VASP agreed within 0.05 eV on a centre and 1 point on a share nine times in ten, but another choice of orbitals often changes a share by 10 to 60% of itself, and typically moves a centre by 0.1 eV, or by 0.3 for an early metal's d and 0.7 for a metal's p."}, "notes": ["Our DFT code projects the states on free atoms' orbitals, made orthogonal by Löwdin's method, and our own script averages over energy, so counts and shares are approximate.", "A shell's centre is the mean energy of the middle 80% of its filled states, over all its element's atoms, and its marks are the means around their 10% and 90% points. Its count includes its share of the bonds, so a formally empty shell has one too.", "What a shell has below the lowest energy that is counted, as in the 2s bands of N, O and F, is left out, so its count can be short.", "Energies are from the valence-band top, and states are counted down to −12 eV. A shell may have gaps between its marks, so its centre is a mean and needn't be a level. Weight in a distant band can pull a mark far out, and the centre too.", "The shares of the highest filled and the lowest empty state are means over any states that are degenerate with them. Those within 0.3 eV can differ, since a flatter band nearby can outweigh that state.", "The remaining notes are on the crystal's structure and ground state.", "The gap in r²SCAN is typically 20 to 30% too narrow, by our tests."], "caution": "Some of these results are doubtful; see the notes after them.", "structure": {"cell": {"a": 15.918, "b": 5.201, "c": 11.186, "beta": 92.75}, "sites": [["Na", "4c", 0.25, 0.25, 0], ["Na", "8f", 0.038, 0.2395, 0.9603], ["Na", "8f", 0.1586, 0.2334, 0.7084], ["P", "4e", 0, 0.1977, 0.25], ["P", "8f", 0.1468, 0.3034, 0.4015], ["O", "8f", 0.0393, 0.0483, 0.1525], ["O", "8f", 0.0664, 0.399, 0.3071], ["O", "8f", 0.1186, 0.4094, 0.5197], ["O", "8f", 0.1501, 0.0135, 0.3931], ["O", "8f", 0.22, 0.447, 0.3525]], "relaxed_in": "r²SCAN", "starting_structure": "a measured one from the Crystallography Open Database"}, "values": {"filled_shells": {"P 3p": {"electrons_per_atom": 1.1, "centre_eV": -4.91, "lower_mark_eV": -8.7, "upper_mark_eV": -2.2}, "O 2p": {"electrons_per_atom": 5.1, "centre_eV": -2.55, "lower_mark_eV": -6.0, "upper_mark_eV": -0.5}}, "shares_within_0.3_eV_of_the_valence_band_top_percent": {"O 2p": 99, "the rest": 1}, "shares_within_0.3_eV_of_the_conduction_band_bottom_percent": {"O 2p": 3, "the rest": 97}, "shares_of_the_highest_filled_state_percent": {"O 2p": 99, "the rest": 1}, "shares_of_the_lowest_empty_state_percent": {"O 2p": 1, "the rest": 99}}, "ground_state": {"method": "r²SCAN", "program": "our DFT code", "energy_above_hull_meV_per_atom": 0, "magnetic_order": "none"}, "notes_on_the_results": {"notes": ["The rest of the states lies in shells that aren't named, such as most elements' outer s, or in no orbital, as between the atoms. At the conduction-band bottom it is so large that the named shells are a poor description. Most metals' empty p shells aren't projected on, so their neighbours' counts and shares take in part of that weight.", "The remaining notes are on the crystal's structure and ground state.", "Another structure of this formula, a measured one (COD 2310801) in space group C2/c too but with its atoms arranged differently, lies 7 meV per atom above the crystal."]}, "run_times": {"this_property": ["Our DFT code, r²SCAN single point with density of states (36 atoms, 75 k-points, 605-point k-mesh for the density of states): 78 s on 16 vCPUs (AMD EPYC)."]}}